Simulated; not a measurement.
{"formula": "Th2OsI2", "space_group": "R-3m", "property": "band gap", "method": {"name": "HSE06, without phonons or spin–orbit coupling, but for the values that name the coupling", "program": "dft", "known_error": "In our tests HSE06 closed several narrow gaps, of up to 0.3 eV, and an optical one of 0.75 eV. A zero can also be false where the real crystal has a lower symmetry."}, "notes": ["The calculation keeps the crystal's symmetry, so it could miss a gap that needs orbitals or charges to order, or atoms to pair."], "values": {"band_gap_eV": 0.0, "band_gap_with_spin_orbit_eV": 0.0}, "structure": {"cell": {"a": 4.162, "c": 33.28}, "sites": [["Th", "6c", 0, 0, 0.3791], ["Os", "3a", 0, 0, 0], ["I", "6c", 0, 0, 0.2177]], "relaxed_in": "r²SCAN+rVV10", "starting_structure": "a guess, made by putting other elements into a known structure and scaling its cell"}, "ground_state": {"method": "r²SCAN+rVV10", "program": "dft", "energy_above_hull_meV_per_atom": 0, "band_gap_eV": 0.0, "band_gap_with_spin_orbit_eV": 0.0, "magnetic_order": "none"}, "notes_on_the_results": {"notes": ["The valence and conduction bands overlap, by at least 0.61 eV.", "When HSE06 is made self-consistent with spin–orbit coupling, any gap is still under 0.05 eV."]}, "run_times": {"this_property": ["HSE06 single point with band energies (5 atoms, 100 k-points, bands at 3 k-points): 27 s on 16 vCPUs (Intel Xeon).", "HSE06 single point (5 atoms, 100 k-points): 20 s on 16 vCPUs (Intel Xeon).", "HSE06+SOC single point with band energies (5 atoms, 100 k-points, bands at 2 k-points): 2.5 min on 16 vCPUs (Intel Xeon).", "Together these used 53 vCPU-minutes."]}}